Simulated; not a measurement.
{"formula": "Mg2Rh2Zn3", "space_group": "C2/m", "property": "orbital make-up of the electronic states", "method": {"name": "r²SCAN, with Löwdin's projections of the states", "program": "our DFT code", "known_error": "In our tests on 61 crystals, our DFT code and VASP agreed within 0.05 eV on a centre and 1 point on a share nine times in ten, but another choice of orbitals often changes a share by 10 to 60% of itself, and typically moves a centre by 0.1 eV, or by 0.3 for an early metal's d and 0.7 for a metal's p."}, "notes": ["Our DFT code projects the states on free atoms' orbitals, made orthogonal by Löwdin's method, and our own script averages over energy, so counts and shares are approximate.", "A shell's centre is the mean energy of the middle 80% of its filled states, over all its element's atoms, and its marks are the means around their 10% and 90% points. Its count includes its share of the bonds, so a formally empty shell has one too.", "In our tests against measurement (in arXiv:1505.05245 and arXiv:2007.11150), r²SCAN put the d states of Zn and Cd 1.6 to 3.2 eV too high.", "Energies are from the Fermi level, and states are counted down to −12 eV, or −17 for Zn 3d. A shell may have gaps between its marks, so its centre is a mean and needn't be a level. Weight in a distant band can pull a mark far out, and the centre too.", "Densities of states are of both spins, and are converged to about 5%, except beside narrow peaks and in dips. Those at the Fermi level are averaged over about 0.1 eV, so beside a steep edge they take in its tail."], "caution": "Some of these results are doubtful; see the notes after them.", "structure": {"cell": {"a": 9.728, "b": 3.163, "c": 6.744, "beta": 97.9}, "sites": [["Mg", "4i", 0.1267, 0, 0.4282], ["Rh", "4i", 0.4148, 0, 0.2582], ["Zn", "2a", 0, 0, 0], ["Zn", "4i", 0.2903, 0, 0.8672]], "relaxed_in": "r²SCAN", "starting_structure": "a calculated one from the Alexandria database"}, "values": {"filled_shells": {"Rh 4d": {"electrons_per_atom": 8.9, "centre_eV": -2.34, "lower_mark_eV": -4.1, "upper_mark_eV": -1.2}, "Zn 3d": {"electrons_per_atom": 10.0, "centre_eV": -7.48, "lower_mark_eV": -8.0, "upper_mark_eV": -6.9}}, "states_at_the_fermi_level_per_eV_per_atom": 0.26, "mean_states_per_eV_per_atom_in_ranges_from_the_fermi_level": {"−1.5 to 0 eV": 0.47, "−0.3 to 0 eV": 0.28, "0 to 0.3 eV": 0.26, "0 to 1.5 eV": 0.31}, "shares_at_the_fermi_level_percent": {"Rh 4d": 35, "Zn 3d": 1, "the rest": 64}, "states_at_the_fermi_level_per_eV_per_atom_of_its_element": {"Rh 4d": 0.31, "Zn 3d": 0.007}}, "ground_state": {"method": "r²SCAN", "program": "our DFT code", "energy_above_hull_meV_per_atom": 38, "magnetic_order": "none"}, "notes_on_the_results": {"notes": ["Within 1.5 eV of the Fermi level the density of states, per eV and atom and averaged over about 0.1 eV, is highest (1.11) at the lower end of that range. Within 1.5 eV of the Fermi level it is lowest (0.25) at +0.10 eV.", "The rest of the states lies in shells that aren't named, such as most elements' outer s, or in no orbital, as between the atoms. At the Fermi level it is so large that the named shells are a poor description. Most metals' empty p shells aren't projected on, so their neighbours' counts and shares take in part of that weight."]}, "run_times": {"this_property": ["Our DFT code, r²SCAN single point with density of states (7 atoms, 864 k-points, 4,840-point k-mesh for the density of states): 40 s on 16 vCPUs (AMD EPYC)."]}}